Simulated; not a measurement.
{"material": "amorphous Ti₇₀Te₃₀ oxide", "family": "optical oxide films and glasses", "design": {"base": "Ti", "second": "Te", "second_percent": 30, "third": null, "third_percent": 0, "fourth": null, "fourth_percent": 0}, "nominal_atomic_percent": {"O": 66.67, "Te": 10.0, "Ti": 23.33}, "method": "The learned potential PET-MAD-S 1.6 cooled 6 melts of about 100 atoms (starting temperature 2700 to 3300 K) at 60 to 73 K/ps, with its pressure corrected to DFT's, to 45% of their starting temperature, and then to 300 K in a few ps. r²SCAN+rVV10 then relaxed each glass's atoms and volume at 0 K. Springs kept the hot anions from pairing. So fast a quench leaves more disorder than a real glass has, and the composition may really crystallise or unmix. VASP then calculated the cells in r²SCAN+rVV10 at one k-point, without spin. A cell counts as relaxed if no force is over 0.15 eV/Å. A learned potential proposes how the ions follow a strain or a field, and directions in which it slides are pinned. That can leave one cell's modulus a fifth too high. The moduli are Voigt's averages, an upper bound. Neighbours are counted within 1.32 times the cation's usual distance to its three nearest anions, and their means are over the cations. The mean bond length averages each kind of bond's median. The formation energy is from the elements' crystals and molecules, whose runs had their own cutoff and k-meshes, with no correction. The electrons' responses are plain r²SCAN's. The spectrum is of independent electrons on a finer mesh, with the empty bands raised by HSE06's shift. Tauc's line is fitted where α is 30,000 to 200,000 per cm, and no gap is given where it ends well below the cells' lowest transitions. The index is at 633 nm, from ε∞ in a finite field, with that spectrum's dispersion.", "check_against_measurements": {"summary": "Against measurements on dense films and bulk glasses of oxides and oxynitrides, this method's mean error, and its root-mean-square error in a change, were: density 1% low and 5% (45 cases); Young's modulus 18% low and 21% (29 cases); index 1% high and 3% (34 cases); dielectric constant κ 3% low and 37% (76 cases); Tauc gap 13% low and 23% (31 cases, and 1 with no value). Over amorphous materials of all sorts, they were 1% high and 2% for 50 bond lengths, and 1% high and 13% for 53 coordination numbers. No formation energy or thermal conductivity was compared.", "properties": {"density": {"bar": "met", "least_change_taken_as_resolved": "12%"}, "Young's modulus": {"bar": "missed, with an error in a change of 21% (23% among films), against a bar of 11% and 64% for predicting no change", "least_change_taken_as_resolved": "26%"}, "refractive index": {"bar": "missed, with an error in a change of 4.1% among films, against a bar of 3.5% and 19% for predicting no change", "least_change_taken_as_resolved": "7%"}, "dielectric constant κ": {"bar": "missed, with an error in a change of 37% (45% among films), against a bar of 15% and 90% for predicting no change", "least_change_taken_as_resolved": "57%"}, "Tauc gap": {"bar": "missed, with an error in a change of 23%, against a bar of 9% and 39% for predicting no change", "least_change_taken_as_resolved": "26%"}, "mean bond length": {"bar": "missed, with an error in a change of 2.7% among films, against a bar of 2% and 22% for predicting no change", "least_change_taken_as_resolved": "4%"}, "mean coordination number": {"bar": "missed, with an error in a change of 13% (15% among films), against a bar of 10% and 69% for predicting no change", "least_change_taken_as_resolved": "17%"}}}, "density_g_per_cm3": {"mean": 4.482, "standard_error": 0.032, "cells": 6}, "youngs_modulus_gpa": {"mean": 79.173, "standard_error": 3.341, "cells": 6}, "refractive_index": {"mean": 2.337, "standard_error": 0.018, "cells": 4}, "static_dielectric_constant": {"mean": 29.32, "standard_error": 3.006, "cells": 4}, "tauc_gap_ev": {"mean": 3.646, "standard_error": 0.046, "cells": 4}, "mean_coordination": {"mean": 5.065, "standard_error": 0.074, "cells": 6}, "mean_bond_length_angstrom": {"mean": 1.935, "standard_error": 0.008, "cells": 6}, "formation_energy_ev_per_atom": {"mean": -2.623, "standard_error": 0.005, "cells": 6}, "reuss_lower_bound_on_youngs_modulus_gpa": 67.576, "neighbours": {"O": {"Te": {"number": 0.582, "median_distance_angstrom": 1.931}, "Ti": {"number": 1.95, "median_distance_angstrom": 1.936}}, "Te": {"O": {"number": 3.883, "median_distance_angstrom": 1.931}}, "Ti": {"O": {"number": 5.571, "median_distance_angstrom": 1.936}}}, "spectrum": {"note": "Near and below the gap it includes the defect states that so fast a quench leaves.", "photon_energy_ev": [2.6, 3.1, 3.6, 4.1, 4.6, 5.1, 5.6, 6.1, 6.6], "epsilon_2": [0.0, 0.0, 0.011, 0.789, 2.845, 4.985, 6.223, 6.418, 6.172]}, "notes_on_the_results": {"remarks": ["HSE06's highest filled and lowest empty levels at Γ, which may be a defect's, lie 3.60, 3.73, 3.89, 3.89 eV apart in the cells. It puts the six levels on each side of the gap 1.07 eV further apart, on average, than r²SCAN does.", "Tauc's line is fitted to the cells' mean r²SCAN spectrum of independent electrons, raised by that much, where α is 30,000 to 200,000 cm⁻¹. α first reaches 10,000 cm⁻¹ at 3.85 eV and 100,000 cm⁻¹ at 4.30 eV.", "The cells' own indices are 2.372, 2.294, 2.362, 2.317, and those cells' mean density is 4.463 g/cm³."]}, "run_times": ["melt and quench on the learned potential PET-MAD-S 1.6 (with VASP's single points, to correct its pressure), 6 runs (99 to 102 atoms): 6,996 to 9,046 s each on 4 vCPUs (AMD EPYC).", "r²SCAN+rVV10 relaxation in VASP, 6 runs (99 to 102 atoms): 595 to 2,815 s each on 16 vCPUs (AMD EPYC).", "r²SCAN response to a field in VASP, 4 runs (99 to 102 atoms): 1,935 to 2,440 s each on 16 vCPUs (AMD EPYC).", "r²SCAN+rVV10 force constants in VASP, 4 runs (99 to 102 atoms): 600 to 779 s each on 16 vCPUs (AMD EPYC, Intel Xeon).", "r²SCAN+rVV10 elastic constants in VASP, 6 runs (99 to 102 atoms): 1,036 to 1,884 s each on 16 vCPUs (AMD EPYC, Intel Xeon).", "HSE06 levels in VASP, 4 runs (99 to 102 atoms): 257 to 500 s each on 16 vCPUs (AMD EPYC, Intel Xeon).", "r²SCAN optical spectrum in VASP, 4 runs (99 to 102 atoms): 599 to 1,677 s each on 16 vCPUs (AMD EPYC, Intel Xeon)."]}